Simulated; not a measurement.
{"formula": "Cu3Ti(PO4)4", "space_group": "Pm", "property": "band gap and magnetic moments under pressure", "method": {"name": "r²SCAN, from cells of slightly less and more volume with the shape and atoms relaxed, at 0 K", "program": "dft", "known_error": "In our tests of r²SCAN on nine mostly stiff crystals without moments, the gap's dE/d ln V was on average 1.0 eV from the measured one and its dE/dP 7 meV per GPa, though a soft crystal's error per GPa can be many times that, and those tests say nothing of a magnet's slopes."}, "notes": ["The remaining notes are on the crystal's structure and ground state.", "r²SCAN can choose the wrong magnetic order, or give one to a crystal that really has none."], "caution": "Some of these results are doubtful; see the notes after them.", "values": {"gap_slope_with_pressure_meV_per_GPa": 37.8, "gap_slope_with_log_volume_eV": -1.41, "least_direct_gap_slope_with_log_volume_eV": 0.89, "log_moment_slope_with_log_volume": null, "hydrostatic_bulk_modulus_GPa": 37.2}, "structure": {"cell": {"a": 5.028, "b": 5.958, "c": 9.848, "beta": 91.3}, "sites": [["Cu", "1a", 0, 0, 0], ["Cu", "1a", 0.2621, 0, 0.4893], ["Cu", "1b", 0.5032, 0.5, 0.8809], ["Ti", "1b", 0.8541, 0.5, 0.4059], ["P", "1a", 0.436, 0, 0.8011], ["P", "1a", 0.8276, 0, 0.292], ["P", "1b", 0.3029, 0.5, 0.583], ["P", "1b", 0.9503, 0.5, 0.0775], ["O", "1a", 0.1285, 0, 0.3124], ["O", "1a", 0.1364, 0, 0.829], ["O", "1a", 0.4683, 0, 0.648], ["O", "1a", 0.7641, 0, 0.1388], ["O", "1b", 0.2683, 0.5, 0.7355], ["O", "1b", 0.5942, 0.5, 0.5475], ["O", "1b", 0.6481, 0.5, 0.0543], ["O", "1b", 1.0004, 0.5, 0.2338], ["O", "2c", 0.0916, 0.2991, 0.0141], ["O", "2c", 0.1385, 0.3088, 0.5122], ["O", "2c", 0.585, 0.1999, 0.8678], ["O", "2c", 0.6992, 0.2085, 0.36]], "relaxed_in": "r²SCAN", "starting_structure": "a calculated one from the Materials Project"}, "ground_state": {"method": "r²SCAN", "program": "dft", "energy_above_hull_meV_per_atom": 75, "band_gap_eV": 0.29, "magnetic_order": "antiferromagnetic"}, "notes_on_the_results": {"notes": ["With 1% less and more volume (steps of 0.01 in ln V), and the shape and atoms relaxed, in the same magnetic order, the pressure changes by +0.38 and −0.37 GPa, which is a bulk modulus of 37.2 GPa. Each 1% of volume changes a by 0.60%, b by 0.15% and c by 0.26%, and the angles too.", "The r²SCAN gap changes by +13 meV when squeezed and by −15 meV when stretched, so dE/d ln V is −1.41 eV and dE/dP is 37.8 meV per GPa.", "The least direct gap changes by −10 meV when squeezed and by +8 meV when stretched, so its dE/d ln V is 0.89 eV and its dE/dP is −24.0 meV per GPa.", "The moments are too weak for a slope, at 0.042 μB per atom. From the squeezed cell to the stretched one, the integral of the spin density's size is 0.042, 0.042 and 0.042 μB per atom.", "A slope of under 1 eV in the volume is within the method's error, so even its sign is unsure.", "The remaining notes are on the crystal's structure and ground state.", "Without a U, the gap in r²SCAN of a compound with moments on an open d shell can be several times too narrow."]}, "run_times": {"this_property": ["r²SCAN relaxation in a fixed cell, 7 runs (48 atoms, 64 k-points, spin-polarised): from 87 s (1 step) to 5.9 min (7 steps) on 16 vCPUs (AMD EPYC), summing to 26 min.", "r²SCAN single point with band energies, 3 runs (48 atoms, 64 k-points, bands at 90 k-points, spin-polarised): 2.4 to 2.8 min each on 16 vCPUs (AMD EPYC), summing to 7.9 min.", "Together these used 9.1 vCPU-hours."]}}